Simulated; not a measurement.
{"formula": "CaRuO3", "space_group": "Cmcm", "property": "dielectric response", "method": {"name": "r²SCAN finite displacements for the vibrations and the Born charges, by forces and Berry phases, and HSE06 perturbation theory for the electronic permittivity, at 0 K, in its magnetic order and averaged over that order's domains", "program": "dft", "known_error": "In our tests of this method on magnetic insulators in which HSE06 gave a value, most of them with a U, the electronic permittivity was typically 5% from the measured one (12 crystals, whose mean errors reached 10%), and the static one typically 7% (15, many measured at room temperature, whose mean errors reached 21%), but no tested crystal had a moment on a 4d or 5d metal."}, "notes": ["Perturbation theory here doesn't take r²SCAN with spin, so the electronic permittivity is HSE06's, on the same structure.", "The indices and the reflectance, at normal incidence, hold well below the gap and above the vibrations, and the polarisability is by Clausius and Mossotti's relation. A single permittivity is a mean over directions, and the single index and the reflectance follow from the mean electronic permittivity. The principal indices are listed lowest first, and the birefringence is their spread.", "Tensors have x along a and y in the plane of a and b, and a Born tensor is that of the atom at its site's listed position, with a row for each direction of the field. An element's sites are numbered in the structure's order.", "The listed frequencies are harmonic, at Γ and transverse, with each degenerate set given once. Stability away from Γ wasn't calculated.", "The remaining notes are on the crystal's structure and ground state.", "r²SCAN can choose the wrong magnetic order, or give one to a crystal that really has none."], "caution": "Some of these results are doubtful; see the notes after them.", "values": {"static_permittivity": 17.4, "electronic_permittivity": 6.31, "ionic_permittivity": 11.0, "refractive_index": 2.51, "principal_refractive_indices": [2.105, 2.653, 2.73], "birefringence": 0.626, "reflectance_below_the_gap": 0.185, "electronic_polarisability_Å3_per_formula_unit": 8.51, "static_permittivity_tensor": [[17.8, 0, 0], [0, 13.5, 0], [0, 0, 20.7]], "electronic_permittivity_tensor": [[7.45, 0, 0], [0, 4.43, 0], [0, 0, 7.04]], "born_charges_e": [{"site": "Ca", "mean": 2.71, "tensor": [[2.34, 0, 0], [0, 3.38, 0], [0, 0, 2.4]]}, {"site": "Ru", "mean": 4.95, "tensor": [[6.12, 0, 0], [0, 2.44, -0.91], [0, -2.15, 6.3]]}, {"site": "O1", "mean": -2.89, "tensor": [[-1.41, 0, 0], [0, -1.69, 0], [0, 0, -5.58]]}, {"site": "O2", "mean": -2.38, "tensor": [[-3.52, 0, 0], [0, -2.06, 0.07], [0, 0.19, -1.56]]}], "infrared_active_frequencies_cm-1": [161, 184, 195, 247, 268, 327, 356, 393, 417, 471, 474, 543, 568], "permittivity_that_each_adds": [0.03, 0.04, 0.37, 0.0, 2.18, 2.19, 1.3, 0.15, 0.59, 0.52, 2.12, 0.1, 1.45], "other_optical_frequencies_cm-1": [117, 168, 221, 240, 300, 314, 340, 424, 456, 503, 510, 512, 563, 728], "highest_polar_longitudinal_frequency_cm-1": 788}, "structure": {"cell": {"a": 3.132, "b": 9.772, "c": 7.289}, "sites": [["Ca", "4c", 0, 0.2499, 0.25], ["Ru", "4a", 0, 0, 0], ["O", "4c", 0, 0.929, 0.25], ["O", "8f", 0, 0.3728, 0.5514]], "relaxed_in": "r²SCAN", "starting_structure": "a calculated one from the Alexandria database"}, "ground_state": {"method": "r²SCAN", "program": "dft", "energy_above_hull_meV_per_atom": 0, "magnetic_order": "antiferromagnetic"}, "notes_on_the_results": {"notes": ["Of the 11.0 that the ions add to the mean permittivity, 2.19 comes from the vibration at 327 cm⁻¹ (kinetic energy 74% O and 23% Ru), 2.18 from that at 268 cm⁻¹ (71% Ca and 21% O) and 2.12 from that at 474 cm⁻¹ (87% O and 13% Ru). The lowest vibration that adds 0.1 or more is at 195 cm⁻¹ (71% Ca and 25% Ru), and adds 0.37. The polar vibrations' mean frequency, weighted by what each adds and taken over inverse squares, is 346 cm⁻¹.", "The lowest optical vibration's kinetic energy is 85% Ru and 15% O, and the highest one's 99% O.", "Where the gap without exact exchange is narrow or closed, as it is here, HSE06's electronic permittivity can be far off.", "Whether it has a gap depends on its magnetic state, since it is a metal in at least one other that was tried.", "The structure's symmetry forbids piezoelectricity.", "For comparison, the crystal was relaxed again and calculated wholly in PBEsol, with a U of 3.5 eV on Ru. Its volume there is 1.2% smaller. That gives a mean electronic permittivity of 7.67 and a static one of 17.9, with the lowest vibration at 119 cm⁻¹. That relaxation, and any run in PBEsol with phonons or Berry phases, count in this record's times, but not in its values.", "The remaining notes are on the crystal's structure and ground state.", "Without a U, the gap in r²SCAN of a compound with moments on an open d shell can be several times too narrow.", "The ground state leaves out spin–orbit coupling, which is strong on Ru, and can change or remove the moments, and with them the order and any gap."]}, "run_times": {"this_property": ["r²SCAN finite-difference Γ-point phonons with their ground state (20 atoms, 180 k-points, spin-polarised): 24 min on 16 vCPUs (AMD EPYC).", "r²SCAN single point with Berry-phase polarisation, 18 runs (20 atoms, 240 k-points, spin-polarised): 74 s to 4.4 min each on 16 vCPUs (AMD EPYC), summing to 58 min.", "HSE06 single point (20 atoms, 40 k-points, spin-polarised): 45 s on 16 vCPUs (AMD EPYC).", "HSE06 DFPT permittivity and Born charges with their ground state (20 atoms, 40 k-points, spin-polarised): 30 min on 32 vCPUs (AMD EPYC).", "PBEsol+U single point, 4 runs (20 atoms, spin-polarised): from 8 s (24 k-points, light settings) to 13 s (40 k-points) on 4 vCPUs (AMD EPYC), summing to 41 s.", "PBEsol+U single point (20 atoms, 180 k-points, spin-polarised): 20 s on 16 vCPUs (AMD EPYC).", "PBEsol+U search for the lowest filling of the orbitals, 2 runs (20 atoms, 12 k-points, spin-polarised, light settings): 8 to 25 s each on 4 vCPUs (AMD EPYC).", "PBEsol+U relaxation (20 atoms, 40 k-points, spin-polarised, 6 steps): 16 s on 16 vCPUs (AMD EPYC).", "PBEsol+U single point with band energies, 3 runs (20 atoms, 180 k-points, spin-polarised): from 15 s (bands at 10 k-points) to 25 s (bands at 104 k-points) on 16 vCPUs (AMD EPYC), summing to 60 s.", "PBEsol+U DFPT Γ-point phonons, permittivity and Born charges with their ground state (20 atoms, 120 k-points, 288-point k-mesh for the field's response in a reduced basis, spin-polarised): 27 min on 16 vCPUs (AMD EPYC).", "Together these used 46 vCPU-hours."]}}